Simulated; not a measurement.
{"formula": "Na2MgSi5O12", "space_group": "P2/c", "property": "orbital make-up of the electronic states", "method": {"name": "r²SCAN, with Löwdin's projections of the states", "program": "our DFT code", "known_error": "In our tests on 61 crystals, our DFT code and VASP agreed within 0.05 eV on a centre and 1 point on a share nine times in ten, but another choice of orbitals often changes a share by 10 to 60% of itself, and typically moves a centre by 0.1 eV, or by 0.3 for an early metal's d and 0.7 for a metal's p."}, "notes": ["Our DFT code projects the states on free atoms' orbitals, made orthogonal by Löwdin's method, and our own script averages over energy, so counts and shares are approximate.", "A shell's centre is the mean energy of the middle 80% of its filled states, over all its element's atoms, and its marks are the means around their 10% and 90% points. Its count includes its share of the bonds, so a formally empty shell has one too.", "What a shell has below the lowest energy that is counted, as in the 2s bands of N, O and F, is left out, so its count can be short.", "Energies are from the valence-band top, and states are counted down to −12 eV. A shell may have gaps between its marks, so its centre is a mean and needn't be a level. Weight in a distant band can pull a mark far out, and the centre too.", "The shares of the highest filled and the lowest empty state are means over any states that are degenerate with them. Those within 0.3 eV can differ, since a flatter band nearby can outweigh that state.", "The remaining notes are on the crystal's structure and ground state.", "The gap in r²SCAN is typically 20 to 30% too narrow, by our tests."], "caution": "Some of these results are doubtful; see the notes after them.", "values": {"filled_shells": {"Si 3p": {"electrons_per_atom": 0.9, "centre_eV": -5.03, "lower_mark_eV": -7.3, "upper_mark_eV": -2.0}, "O 2p": {"electrons_per_atom": 5.2, "centre_eV": -2.93, "lower_mark_eV": -6.7, "upper_mark_eV": -0.6}}, "shares_within_0.3_eV_of_the_valence_band_top_percent": {"O 2p": 96, "Si 3p": 2, "the rest": 2}, "shares_within_0.3_eV_of_the_conduction_band_bottom_percent": {"O 2p": 3, "Si 3p": 3, "the rest": 94}, "shares_of_the_highest_filled_state_percent": {"O 2p": 96, "Si 3p": 2, "the rest": 2}, "shares_of_the_lowest_empty_state_percent": {"Si 3p": 2, "O 2p": 1, "the rest": 97}}, "structure": {"cell": {"a": 5.272, "b": 8.629, "c": 9.236, "beta": 104.62}, "sites": [["Na", "2e", 0, 0.052, 0.25], ["Na", "2f", 0.5, 0.4571, 0.25], ["Mg", "2e", 0, 0.6553, 0.25], ["Si", "2f", 0.5, 0.8469, 0.25], ["Si", "4g", 0.1989, 0.3351, 0.4628], ["Si", "4g", 0.3182, 0.1515, 0.0448], ["O", "4g", 0.0854, 0.2472, 0.0924], ["O", "4g", 0.1929, 0.4942, 0.9018], ["O", "4g", 0.2606, 0.1558, 0.8621], ["O", "4g", 0.3004, 0.307, 0.6439], ["O", "4g", 0.3168, 0.0151, 0.6243], ["O", "4g", 0.3994, 0.2336, 0.3872]], "relaxed_in": "r²SCAN", "starting_structure": "a measured one from the Crystallography Open Database"}, "ground_state": {"method": "r²SCAN", "program": "our DFT code", "energy_above_hull_meV_per_atom": 13, "magnetic_order": "none"}, "notes_on_the_results": {"notes": ["The rest of the states lies in shells that aren't named, such as most elements' outer s, or in no orbital, as between the atoms. At the conduction-band bottom it is so large that the named shells are a poor description. Most metals' empty p shells aren't projected on, so their neighbours' counts and shares take in part of that weight."]}, "run_times": {"this_property": ["Our DFT code, r²SCAN single point with density of states (40 atoms, 45 k-points, 539-point k-mesh for the density of states): 94 s on 16 vCPUs (AMD EPYC)."]}}